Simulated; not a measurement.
{"formula": "MgSe0.111S0.889", "space_group": "F-43m", "property": "random alloy", "of": {"alloy": "MgSe1-xSx", "x": 0.889}, "method": {"name": "r²SCAN+rVV10 on a special quasirandom cell of 90 atoms, at 0 K and without the entropy of mixing; the gap is HSE06's without spin–orbit coupling, self-consistent on one k-point, plus what a dense mesh adds in the end members, and with degenerate band edges averaged", "program": "The DFT code, and icet 4.0 for the arrangement", "known_error": "In our tests on 14 alloys of tetrahedral semiconductors, the gap (with spin–orbit coupling, where that was calculated) was on average 0.2 eV narrower than the measured one (mostly at low temperature); outside the nitrides the bowing was on average 0.1 eV off, and usually too small; and six alloys' interaction parameters lay on average 0.03 eV from those fitted to phase diagrams, usually above."}, "notes": ["The distances are means over each shared site's 4 nearest atoms.", "The formation energy is relative to hcp Mg, orthorhombic S₈ and trigonal Se."], "values": {"band_gap_eV": 4.34, "band_gap_with_spin_orbit_eV": 4.28, "gap_type": "direct", "valence_top_at": "Γ", "conduction_bottom_at": "Γ", "gaps_to_the_conduction_edge_at_other_points_eV": {"X": 4.67}, "bowing_at_this_x_eV": 1.35, "bowing_with_spin_orbit_eV": 1.58, "end_members_gaps_in_this_structure_eV": {"MgSe": 3.67, "MgS": 4.57}, "mixing_energy_meV_per_atom": 2.2, "interaction_parameter_eV_per_shared_site": 0.045, "formation_energy_eV_per_atom": -1.618, "density_g_per_cm3": 2.23, "volume_Å3_per_atom": 22.88, "volume_above_vegards_law_percent": 0.0, "mean_nearest_neighbour_distances_Å": {"Mg–Se": 2.54, "Mg–S": 2.45}}, "structure": {"cell": {"a": 5.678}, "sites": [["Mg", "4a", 0, 0, 0], [{"Se": 0.111, "S": 0.889}, "4c", 0.25, 0.25, 0.25]], "relaxed_in": "r²SCAN+rVV10", "starting_structure": "one between the relaxed MgSe and MgS, both begun in the structure of MgSe, which is a calculated one from the Open Quantum Materials Database"}, "ground_state": {"method": "r²SCAN+rVV10", "program": "dft", "energy_above_hull_meV_per_atom": 56}, "notes_on_the_results": {"notes": ["The gap with spin–orbit coupling is HSE06's, less the 0.06 eV that the coupling takes from r²SCAN+rVV10's gap in this cell.", "Among measured and predicted phases the hull is of MgS (Fm-3m) and MgSe (Fm-3m), and lies 54 meV per atom below the end members in this structure, from which the mixing energy is taken.", "The structure is the supercell's average, in MgSe's symmetry, and the atoms lie up to 0.12 Å from its sites. A learned potential took the relaxation's first steps, and DFT finished it."]}, "run_times": {"this_property": ["r²SCAN+rVV10 single point, 2 runs (2 atoms): 4 s (6×6×6 k-mesh, spin-polarised) and 6 s (9×9×9 k-mesh) on 4 vCPUs (Intel Xeon).", "r²SCAN+rVV10 relaxation (2 atoms, 6×6×6 k-mesh, 4 steps): 7 s on 4 vCPUs (Intel Xeon).", "r²SCAN+rVV10 single point with band energies, 2 runs (2 atoms, 6×6×6 k-mesh): 3 s (bands at 2 k-points) and 4 s (bands at 45 k-points) on 4 vCPUs (AMD EPYC).", "The learned potential PET-MAD, first guess at the structure, which DFT may not use (2 atoms): 14 s on 4 vCPUs (AMD EPYC).", "r²SCAN+rVV10 single point, 4 runs (2 atoms): from 4 s (6×6×6 k-mesh, spin-polarised) to 10 s (360 k-points) on 4 vCPUs (AMD EPYC), summing to 28 s.", "r²SCAN+rVV10 relaxation (2 atoms, 6×6×6 k-mesh, 4 steps): 6 s on 4 vCPUs (AMD EPYC).", "r²SCAN+rVV10 relaxation (90 atoms, 2×2×2 k-mesh, 3 steps): 48 s on 16 vCPUs (AMD EPYC).", "r²SCAN+rVV10 single point with band energies, 4 runs (2 atoms): from 4 s (6×6×6 k-mesh, bands at 9 k-points) to 6 s (45 k-points, bands at 3 k-points) on 4 vCPUs (AMD EPYC), summing to 20 s.", "r²SCAN+rVV10 single point with band energies (90 atoms, 1 k-point, bands at 4 k-points): 32 s on 16 vCPUs (AMD EPYC).", "The learned potential PET-MAD, relaxations of the shaken end members, with the choice of their supercell (90 atoms): 65 s on 4 vCPUs (AMD EPYC).", "HSE06 single point with band energies, 4 runs (2 atoms, bands at 3 k-points): from 5 s (5×5×5 k-mesh) to 9 s (45 k-points) on 16 vCPUs, summing to 27 s.", "icet and the learned potential PET-MAD, search for a special quasirandom structure, and its relaxation to start DFT from (90 atoms): 56 s on 4 vCPUs (AMD EPYC).", "r²SCAN+rVV10+SOC single point with band energies, 2 runs (2 atoms, 45 k-points, bands at 3 k-points): 6 to 9 s each on 4 vCPUs (AMD EPYC).", "r²SCAN+rVV10+SOC single point with band energies (90 atoms, 1 k-point, bands at 1 k-point): 49 s on 16 vCPUs (AMD EPYC).", "HSE06 single point with unfolded bands (90 atoms, 1 k-point, bands at 2 k-points): 13 min on 16 vCPUs (AMD EPYC).", "Together these used 4.5 vCPU-hours.", "Its runs, timed or not, include those on its pure end members."]}}